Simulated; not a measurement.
{"formula": "Sr2Cu2GaAlO7", "space_group": "Ima2", "property": "band gap", "method": {"name": "HSE06, without phonons or spin–orbit coupling", "program": "dft", "known_error": "In our tests on nine magnetic oxides of copper, HSE06's gap was always wider than the measured one, by 1.4 eV on average."}, "notes": ["Excitations within a partly filled d shell can absorb light far below this gap.", "Coordinates of k are in the reciprocal axes of the conventional cell.", "The remaining notes are on the crystal's structure and ground state.", "r²SCAN can choose the wrong magnetic order, or give one to a crystal that really has none."], "structure": {"cell": {"a": 22.822, "b": 5.346, "c": 5.256}, "sites": [["Sr", "8c", 0.1494, 0.0139, 0], ["Cu", "8c", 0.059, 0.501, 0.009], ["Ga", "4b", 0.25, 0.5693, 0.9582], ["Al", "4a", 0, 0, 0.0088], ["O", "4b", 0.25, 0.6076, 0.601], ["O", "8c", 0.0539, 0.1789, 0.1878], ["O", "8c", 0.0546, 0.6776, 0.3321], ["O", "8c", 0.1741, 0.0321, 0.52]], "relaxed_in": "r²SCAN", "starting_structure": "a calculated one from the Alexandria database"}, "values": {"band_gap_eV": 3.59, "gap_type": "indirect, but nearly direct", "least_direct_gap_eV": 3.6, "least_direct_gap_at": "zone-boundary point k = (0, 0.5, 0.5)", "sizes_of_the_largest_moments_within_atomic_spheres_μB": {"Cu": 0.69}}, "ground_state": {"method": "r²SCAN", "program": "dft", "energy_above_hull_meV_per_atom": 78, "band_gap_eV": 1.36, "magnetic_order": "antiferromagnetic"}, "run_times": {"this_property": ["HSE06 single point with band energies (26 atoms, 25 k-points, bands at 6 k-points, spin-polarised): 1.8 min on 16 vCPUs (AMD EPYC)."]}}